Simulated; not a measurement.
{"formula": "AgCuSnF6", "space_group": "P-31c", "property": "relaxed structure and formation energy", "method": {"name": "r²SCAN", "program": "dft", "known_error": "On oxides and halides in our tests, it missed measured formation enthalpies by 0.07 eV per atom and volumes by 1% on average. Its competing phases and elements may have used any of our builds. Put on one zero, their energies agreed within 0.13 meV per atom in nine of ten, but about one magnetic run in fifty ended in another state."}, "notes": ["A learned potential took the relaxation's first steps, and DFT finished it. No distortion of lower symmetry was looked for, except any that an order of spins or orbitals brings, so the crystal may be unstable against one.", "The values with spin–orbit coupling rest on a further run, with no atom moved and the spins started along c. All the others leave it out.", "The hull is built from a list of measured and predicted phases of these elements, in the same method. Most of those were relaxed by a learned potential and then loosely by DFT, which in a few left the potential's cell as it was.", "In our tests the cohesive energies of 22 transition metals missed by 0.4 eV per atom on average, and a compound carries its elements' errors in proportion.", "The formation energy is relative to fcc Ag, fcc Cu, grey Sn and F₂ molecules.", "Our list of phases has no other structure of this formula, so none was compared.", "Without a U, r²SCAN can turn an insulating oxide or halide with moments into a metal.", "r²SCAN can give a metal moments that are too large, or that the real one lacks, and can choose the wrong order."], "caution": "Some of these results are doubtful; see the notes after them.", "values": {"formation_energy_eV_per_atom": -1.993, "energy_above_hull_meV_per_atom": 120, "cohesive_energy_eV_per_atom": 3.69, "band_gap_eV": 0.0, "states_at_fermi_level_per_eV_per_atom": 0.29, "unenhanced_sommerfeld_coefficient_mJ_per_K2_per_mol_of_atoms": 0.7, "density_g_per_cm3": 4.99, "volume_Å3_per_atom": 14.95, "magnetic_order": "ferromagnetic", "kind_of_order_is_decided_in_this_method": false, "net_moment_μB_per_formula_unit": 0.06, "formation_energy_with_spin_orbit_eV_per_atom": -1.988, "band_gap_with_spin_orbit_eV": 0.0, "states_at_fermi_level_with_spin_orbit_per_eV_per_atom": 0.3, "dimensions_of_bonding": 3, "is_polar": false, "nearest_neighbours_Å": {"Sn–F": 1.99, "Cu–F": 2.22, "Ag–F": 2.47}, "neighbours": {"Ag": "6 F at 2.47 Å [AgF₆ octahedron]", "Cu": "6 F at 2.22 Å [CuF₆ octahedron, angles 74 to 98°]", "Sn": "6 F at 1.99 Å [SnF₆ octahedron, angles 84 to 93°]", "F": "1 Sn at 1.99 Å, 1 Cu at 2.22 Å and 1 Ag at 2.47 Å"}, "shortest_distances_of_other_pairs_Å": {"Cu–Sn": 3.25}, "lowest_mixture_of_other_formulas": [{"formula": "CuSnF6", "space_group": "P-1", "share_of_atoms": 0.889, "formation_energy_eV_per_atom": -2.376, "structure_is_from": "the Materials Project"}, {"formula": "Ag", "share_of_atoms": 0.111}], "energy_above_that_mixture_meV_per_atom": 120}, "structure": {"cell": {"a": 5.628, "c": 9.811}, "sites": [["Ag", "2b", 0, 0, 0], ["Cu", "2c", "1/3", "2/3", 0.25], ["Sn", "2d", "2/3", "1/3", 0.25], ["F", "12i", 0.0307, 0.3803, 0.6384]], "relaxed_in": "r²SCAN", "before_relaxation": {"source": "a calculated one from the Alexandria database", "space_group": "P-31c", "cell": {"a": 5.704, "c": 10.088}, "sites": [["Ag", "2b", 0, 0, 0], ["Cu", "2c", "1/3", "2/3", 0.25], ["Sn", "2d", "2/3", "1/3", 0.25], ["F", "12i", 0.0265, 0.3784, 0.6397]]}}, "notes_on_the_results": {"notes": ["The states at the Fermi level are averaged over about 0.1 eV. Its bands overlap so little that this average may be what gives it most of them, so they and the Sommerfeld coefficient are only rough.", "Through its 6 F, Ag shares corners with 6 Cu and 6 Sn. Through its 6 F, Cu shares edges with 3 Sn, and corners with 6 Ag. Through its 6 F, Sn shares edges with 3 Cu, and corners with 6 Ag.", "The magnetic order is undecided, since the lowest states are too close to rank with confidence.", "It has no gap, as the valence and conduction bands overlap, by at least 0.14 eV.", "With spin–orbit coupling it has no gap, as the valence and conduction bands, of both spins together, touch. Without it there is none, as they touch."]}, "run_times": {"relaxation_and_ground_state": ["The learned potential PET-MAD, first guess at the structure, which DFT may not use (18 atoms): 22 s on 4 vCPUs (Intel Xeon).", "r²SCAN single point, 2 runs (18 atoms): 15 s (48 k-points, spin-polarised) and 15 s (144 k-points, light settings) on 4 vCPUs (AMD EPYC).", "r²SCAN single point, 8 runs: from 9 s (18 atoms, 144 k-points, spin-polarised, light settings) to 43 s (36 atoms, 72 k-points, spin-polarised, light settings) on 16 vCPUs (AMD EPYC), summing to 2.5 min.", "r²SCAN relaxation (18 atoms, 196 k-points, spin-polarised, 7 steps): 31 s on 16 vCPUs (AMD EPYC).", "r²SCAN single point with band energies, 3 runs (18 atoms, 405 k-points, spin-polarised): from 18 s (bands at 21 k-points) to 34 s (bands at 123 k-points) on 16 vCPUs (AMD EPYC), summing to 72 s.", "r²SCAN single point with density of states (18 atoms, 75 k-points, 600-point k-mesh for the density of states, spin-polarised): 17 s on 16 vCPUs (AMD EPYC).", "r²SCAN+SOC single point with density of states (18 atoms, 75 k-points, 600-point k-mesh for the density of states): 43 s on 16 vCPUs (AMD EPYC).", "r²SCAN+SOC single point with band energies (18 atoms, 75 k-points, bands at 14 k-points): 21 s on 16 vCPUs (AMD EPYC).", "Together these used 93 vCPU-minutes."]}}